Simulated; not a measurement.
{"formula": "TmAgSe2", "space_group": "P2_12_12_1", "property": "point defect", "of": {"defect": "Mg on Tm's site"}, "method": {"name": "HSE06 supercell at one k-point, with the atoms held where r²SCAN left them after a search in PBEsol, and corrected for its size", "program": "VASP 6.6.1, with our DFT code for the band gap and the permittivities, and pydefect 0.10.1 for the correction"}, "notes": ["Charges from +1 to −1 were calculated, in a supercell of 64 atoms whose images lie 10.8 Å apart. There, at one mean-value k-point, away from Γ, VASP relaxed eight defect structures with PBEsol, and then, with r²SCAN, the best at each charge that the defect held. A relaxation stops, often at its first step in the second functional, once it is predicted to gain under 4 meV more in the first or 8 meV in the second, and that gain is counted. One that runs out of steps may have up to 50 meV left. The size correction (after Kumagai and Oba) uses a static permittivity of 14.7 to 17.6 by axis.", "Only the nearest neighbours are listed, so longer bonds may be left out.", "A shallow level's depth isn't the hybrid's own, since the model takes its mass and permittivity from the study in r²SCAN.", "The remaining notes are on the crystal's structure and ground state.", "Tm is calculated as trivalent, with its 4f electrons held in the core, so their moment and levels are left out. Its PAW file is pslibrary's, regenerated with an added f projector that was set by agreement with VASP.", "Tm's empty 4f level may really lie below the conduction band, and narrow the gap.", "r²SCAN puts Cu's and Ag's filled d levels too high, so such a compound's gap is typically 0.6 to 1.1 eV too narrow, and can close."], "caution": "Some of these results are doubtful; see the notes after them.", "structure": {"cell": {"a": 4.169, "b": 6.803, "c": 13.614}, "sites": [["Ag", "4a", 0.0122, 0.208, 0.3761], ["Tm", "4a", 0.2275, 0.7098, 0.3715], ["Se", "4a", 0.2271, 0.585, 0.7258], ["Se", "4a", 0.2324, 0.9846, 0.5276]], "relaxed_in": "r²SCAN", "starting_structure": "a calculated one from the Materials Project"}, "values": {"host_band_gap_eV": 2.05, "stable_charges": [0, -1], "transition_levels": [{"charges": "0/-1", "above_valence_band_eV": 0.03, "below_conduction_band_eV": 2.02, "kind": "shallow acceptor"}]}, "ground_state": {"method": "r²SCAN", "program": "our DFT code", "energy_above_hull_meV_per_atom": 5, "magnetic_order_without_4f_moments": "none"}, "notes_on_the_results": {"notes": ["VASP then ran HSE06 on two of the defect's structures and on the perfect cell, with the atoms held. Those are the states that were stable in r²SCAN or might become so, and the hybrid hasn't tested any other charge. The valence-band top is the perfect cell's highest level, moved by r²SCAN's step from its k-point to the true top, and the gap of 2.1 eV is HSE06's by our DFT code. The 4f electrons of Tm are held in the core, so any band edge, level or trapping that they would bring is left out.", "As the Fermi level rises through the gap, the defect's charge goes from 0 to −1. (0/−1) is shallow: no deeper state of its hole was found, and a hydrogen-like model with a calculated band mass of 0.58 free-electron masses binds it by roughly 0.03 eV. No positive state was found to be stable in the gap.", "Counting from the valence-band top, the study from r²SCAN's energies, in the same gap, has (0/−1) shallow, about 0.03 eV from the valence-band top by a hydrogen-like model.", "At a charge of −1, it has 6 Se at 2.73 to 2.81 Å, where Tm had 6 Se at 2.81 to 2.84 Å.", "In HSE06 some of the charge is in a band at a charge of 0, so that state is left out.", "These further numbers aren't settled. A state at a charge of 0 isn't counted, since some of the charge is in a band. If it is counted, then by HSE06's own states, at 0 and −1, (0/−1) lies 0.02 eV inside the valence band. The energy of so spread a hole depends on the cell. At its one k-point, the perfect crystal's highest filled level lies 0.23 eV below the valence-band top, and the hole gains up to 0.08 eV by exchange with itself.", "The remaining notes are on the crystal's structure and ground state.", "The crystal lies 5 meV per atom above another structure of this formula, one built by analogy with a form of TmAgTe₂, in space group P-42_1m."], "on_the_method": {"known_error": "Only two deep acceptors' levels were checked, which were 0.06 and 0.13 eV deeper than measured."}}, "run_times": {"this_property": ["Our DFT code, r²SCAN single point (16 atoms, 24 k-points): 23 s on 4 vCPUs (AMD EPYC).", "Our DFT code, HSE06 single point with band energies (16 atoms, 24 k-points, bands at 2 k-points): 3.6 min on 16 vCPUs (AMD EPYC).", "Our DFT code, r²SCAN single point with band energies (16 atoms, 64 k-points, bands at 4 k-points): 29 s on 4 vCPUs (AMD EPYC).", "Our DFT code, r²SCAN DFPT Γ-point phonons, permittivity and Born charges with their ground state (16 atoms, 48 k-points, 960-point k-mesh for the field's response in a reduced basis): 4.7 min on one H100 GPU.", "pydefect, finite-size charge corrections, 8 runs: 1 to 3 s each on 4 vCPUs (AMD EPYC), summing to 21 s.", "Its runs, timed or not, include those on the perfect crystal, and the semilocal search for the defect's structures."]}}